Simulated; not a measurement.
{"formula": "BaIrSb", "space_group": "P2_13", "property": "plasma frequency and Fermi velocity", "method": {"name": "r²SCAN+rVV10", "program": "The DFT code and BoltzTraP2 26.3.1", "known_error": "In our tests on 28 metals, its plasma frequencies missed the measured ones by 13% in the median and were mostly too high, most of all in the magnets Fe and FeSn, at 1.7 and 2.6 times the measured."}, "notes": ["BoltzTraP2 interpolated the bands from 238 irreducible k-points. The sums over the Fermi surface are at 300 K, without spin–orbit coupling. The plasma frequency is Drude's, unscreened. All electrons are taken to have one mean free path λ, which isn't calculated. Correlations that make electrons heavier are left out."], "values": {"plasma_frequency_eV": 2.41, "rms_fermi_velocity_1e5_m_per_s": 5.27, "resistivity_times_mean_free_path_1e-16_ohm_m2": 45.1}, "structure": {"cell": {"a": 7.023}, "sites": [["Ba", "4a", 0.102, 0.102, 0.102], ["Ir", "4a", 0.8348, 0.8348, 0.8348], ["Sb", "4a", 0.4084, 0.4084, 0.4084]], "relaxed_in": "r²SCAN+rVV10", "starting_structure": "a calculated one from the Alexandria database"}, "ground_state": {"method": "r²SCAN+rVV10", "program": "dft", "energy_above_hull_meV_per_atom": 83, "magnetic_order": "none"}, "notes_on_the_results": {"notes": ["On their own k-mesh, these sums have 0.23 states per eV and atom at the Fermi level."]}, "run_times": {"this_property": ["r²SCAN+rVV10 single point with band energies, 7 runs (12 atoms, 128 k-points): from 7 s (bands at 22 k-points) to 41 s (bands at 320 k-points) on 16 vCPUs (AMD EPYC), summing to 3.0 min.", "BoltzTraP2, band interpolation and Boltzmann transport, 4 runs (12 atoms, 5 bands): from 3 s (119 irreducible k-points) to 5 s (48 irreducible k-points) on 4 vCPUs (Intel Xeon), summing to 16 s.", "Together these used 49 vCPU-minutes."]}}